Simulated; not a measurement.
{"formula": "Co2AlSi2", "space_group": "P-3m1", "property": "a calculation that gave no result", "of": {"calculation": "a search for hops in a learned potential", "settings": {"ion": "Co", "by": "interstitial"}}, "method": {"name": "a search for hops in a learned potential, for the crystal as relaxed in r²SCAN", "program": "UPET 0.3.1, and the DFT code"}, "notes": ["The remaining notes are on the crystal's structure and ground state.", "A real form can lie above another if it is made at high pressure or temperature. DFT can also misrank two forms, as r²SCAN puts rutile above anatase, and hcp Co above bcc.", "r²SCAN puts the magnetic metals Cr, Fe and Co too low in energy beside many of their compounds, so one that has been made can seem unstable, most of all where that element is among its competing phases."], "structure": {"cell": {"a": 3.894, "c": 4.583}, "sites": [["Co", "2d", "1/3", "2/3", 0.1618], ["Al", "1a", 0, 0, 0], ["Si", "2d", "1/3", "2/3", 0.6519]], "relaxed_in": "r²SCAN", "starting_structure": "a calculated one from the Materials Project"}, "ground_state": {"method": "r²SCAN", "program": "dft", "energy_above_hull_meV_per_atom": 31, "magnetic_order": "none"}, "notes_on_the_results": {"notes": ["No barrier is given for interstitial Co, since the search in the learned potential failed to reach the saddle of a hop that may decide the barrier, and a second search, in PET-OMat, gave no sound path either. So DFT had no sound path to calculate. The search ran in the learned potential PET-MAD, in a supercell of 60 atoms that repeats every 9.0 Å, with the crystal's lattice held. The interstitial and its saddles were then relaxed again in a cell of 240 atoms (13.8 Å), whose energies are given. The interstitial is at (0.00, 0.00, 0.50), with 6 Si at 2.43 Å and 2 Al at 2.48 Å. Energies are counted from the interstitial's lowest form. The lowest hops are one in which 2 atoms move, but not in step, by 2.73 and 2.73 Å, with its saddle at 2.93 eV; one of 3.89 Å along a, at 4.09 eV; one in which 2 atoms move, but not in step, by 3.77 and 2.73 Å, at 4.53 eV. Of 9 candidate hops, 3 were followed to a saddle. As the potential relaxes them, without DFT, the hops that it followed to a saddle cross the crystal in the ab plane at 2.93 eV, which is at best an upper limit. That figure doesn't count as a value. Halfway along, and roughly relaxed by the potential in the smaller cell, one hop whose saddle wasn't reached lies at 0.95 eV. The search broke down there, so that is no result. Its band had its highest image at 8.24 eV when given up, which is no result either. The search was then repeated with PET-OMat as the potential. As the potential relaxes them, without DFT, the hops that it followed to a saddle cross the crystal in the ab plane at 2.54 eV, which is at best an upper limit. That figure doesn't count as a value. Halfway along, and roughly relaxed by the potential in the smaller cell, one hop whose saddle wasn't reached lies at 0.93 eV. The search broke down there, so that is no result. Its band had its highest image at 7.10 eV when given up, which is no result either. Every barrier, place, length and energy here, but the perfect crystal's, comes from structures that the learned potential relaxed and DFT didn't. Fixed settings of the search for hops, unless a run says otherwise: BFGS relaxes the defect's forms to 0.015 eV/Å or for 150 steps, whichever comes first. Each hop is first relaxed halfway along, in up to 5 of the roomiest ways past the atoms in between. Only hops that may bear on a barrier, and a few more, get a band, by one of those ways. Another way gets one only if its middle lies below that band's top, so a lower way can be missed. A band starts with 5 to 9 images between its ends, and has springs of 1 eV/Å² and the improved tangent. FIRE moves it to 0.3 eV/Å or for 25 steps, and then, with its top image climbing and looser limits for the others, to 0.04 eV/Å or for 80 steps. A band that passes a resting place is split there. A top image that hasn't settled is then moved on its own, by BFGS. A hop is given up if its ends relax to other places, if over 0.12 eV/Å is left on its top image, or if an atom jumps over 2.2 Å between images. In a larger cell BFGS relaxes each form and saddle to 0.01 eV/Å or for 110 steps, with a saddle kept from moving along its band. Any band still running 120 minutes into the search is stopped, and so is any relaxation at 180 minutes. Within one search, any second potential only recalculates the energies, with no atom moved, and its figures aren't given here.", "The remaining notes are on the crystal's structure and ground state.", "The crystal lies 31 meV per atom above another structure of this formula, one from our own calculations in space group P3m1."]}, "run_times": {"this_calculation": ["The learned potential PET-MAD, relaxations and nudged elastic bands for an interstitial's hops, then single points of the smaller cell in PET-OMat (61 atoms, at least 3 paths, minima and saddles relaxed again with 241 atoms): 49 min on 16 vCPUs (AMD EPYC).", "The learned potential PET-OMat, relaxations and nudged elastic bands for an interstitial's hops, then single points of the smaller cell in PET-MAD (61 atoms, at least 4 paths, minima and saddles relaxed again with 241 atoms): 26 min on 16 vCPUs (AMD EPYC).", "Together these used 20 vCPU-hours."]}}